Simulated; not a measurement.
{"subject": "Diffusion of one Cu adatom on Co(0001) with Al in a quarter of its top layer", "series": ["Adatoms on Co(0001) with Al in a quarter of its top layer, in which the adatom changes", "Cu adatoms on Co(0001), with a solute in a quarter of its top layer, in which the solute changes"], "substrate": "The cell has Al₄Co₆₀ and one adatom, in 10.06 × 10.06 Å at 60°, and is 22.0 Å high. It was cut from the hcp crystal (a = 2.516 Å in RPBE, and r²SCAN+rVV10's c/a of 1.626), with close-packed rows along x, and its lowest 32 atoms are held. The added element's arrangement is a chosen model, p(2×2), and wasn't compared with others, such as mixed, clustered or misfitted ones. In RPBE the slab's moments of over 0.3 μB are all parallel. The clean slab was relaxed in each semilocal method, also from one random shake, which found nothing lower by over 0.02 eV. No other reconstruction was tried, whatever the real face does.", "method": {"RPBE": "Plane-wave PAW in the DFT code, with a cutoff of 420 eV (the middle of a smooth one), 3 × 3 k-points centred on Γ, Gaussian smearing of 0.15 eV extrapolated to zero, and a dipole correction. Spin is collinear, with a free moment. Each site and saddle is converged to 0.03 eV/Å on DFT's own forces, and each saddle's DFT curvature along its path is negative or nearly zero, unless a doubt says otherwise. Forces had an SCF tolerance of 1e-6 eV an atom, which is looser than the default. Each energy had the default, and the program's search for lower electronic states. In a magnetic slab that search keeps the order of the slab's moments.", "r²SCAN+rVV10": "Converged in the same way at its own lattice constant (-2.1%), with a cutoff of 510 eV. Its points began at RPBE's, and it had no search of its own for other sites or paths.", "search": "The learned potential PET-OMat-S v1.0.0, corrected to this case's 15 RPBE points, proposed the structures. From 10 unlike places it found 2 sites and traced 1 path between sites, and 5 exchanges with one surface atom, of which DFT followed the lowest if it came within about 0.6 eV of the hops. Every energy here is DFT's, but which sites a saddle joins, and the stability of each point in other directions, rest on that corrected potential. An exchange that DFT didn't follow can still end far below the adatom's lowest site.", "left_out": "The energies have no zero-point or thermal part, and no spin–orbit coupling. The cell is neutral, and the surface has no defects but those named."}, "known_errors": ["No measurement on a strained, capped, alloyed or partly covered metal was compared. Against 87 measured barriers on flat faces, mostly of metals, r²SCAN+rVV10's median error is 26% (0.08 eV), more often too high than too low, which misses our mark of 20%. Between cases that share an adatom or a substrate and differ by over 0.1 eV, it has the right order in 169 of 186 pairs, with a mean error of 47% of the mean difference. The measurements have errors too, and those of different laboratories sometimes differ severalfold. On the 67 that all three have, the median errors are 25% in r²SCAN+rVV10, 26% in PBEsol and 19% in RPBE.", "Against 26 measured adsorption energies of metal atoms, nearly all on metals, r²SCAN+rVV10's median error is 26% (0.53 eV; always guessing the measured median gives 15%), and it binds too strongly in 21. That misses our mark of 10%.", "A harder search from other starts, begun on another potential, was made for 24 random cases of this sort. It changed none of 31 barriers by over 0.03 eV, and 2 more had a value in only one of the searches. Rearranged structures are only met by chance, and it met one over 0.1 eV below the usual search's lowest in 1 of those cases. In one its lowest site was 1.6 eV (20%) higher.", "In 15 random cases on flat metals, two more layers with a finer k-mesh and more vacuum changed barriers by a mean of 0.01 eV (2% of their mean size) and at most 0.03 eV, and adsorption energies by a mean of 0.04 eV (1% or less of their mean size) and at most 0.14 eV. In 1 case the larger cell gave no barrier. In one more the two cells' lowest sites were unlike structures, 2.8 eV apart.", "In 11 random cases on flat metals, a wider cell changed barriers by a mean of 0.01 eV (3% of their mean size) and at most 0.07 eV, and adsorption energies by a mean of 0.04 eV (1% of their mean size) and at most 0.11 eV. In one more the two cells' lowest sites were unlike structures, 1.1 eV apart."], "meanings": "An adsorption energy is from the clean slab and the free atom, and is negative where the atom binds. A barrier for hopping is the highest saddle on the lowest route that was found from the adatom's lowest site to a copy of it, less that site's energy. A structure counts as rearranged, and not as a site, if an atom of the slab has left its place, or if the adatom lies over 2 Å below where it would touch the slab from above (by covalent radii).", "energies_eV": {"barrier for hopping, in the easiest direction": {"RPBE": 0.301, "r²SCAN+rVV10": 0.416}, "adsorption energy": {"RPBE": -2.602, "r²SCAN+rVV10": -3.356}}, "rates_per_second": {"about": "At 25, 100, 250 and 400 °C, for crossing one copy of that saddle from the site that its barrier counts from, by transition-state theory with no tunnelling or recrossing. Every method takes RPBE's prefactors, which treat the adatom alone, on a held slab, as a quantum harmonic oscillator. The prefactors haven't been checked against measurements, and an error of 0.1 eV in a barrier changes a rate 49-fold at 25 °C and 5.6-fold at 400 °C.", "hopping, in the easiest direction": {"prefactor": "1.7e12, 1.7e12, 1.7e12, 1.7e12 (from vibrations of 2.1, 2.2 and 5.2 THz at the site, and 2.7 and 5.3 THz across the saddle)", "RPBE": "1.4e7, 1.4e8, 2.1e9, 9.2e9", "r²SCAN+rVV10": "1.5e5, 4.0e6, 1.6e8, 1.3e9"}}, "routes_in_RPBE": {"barrier for hopping, in the easiest direction": "Routes of this height span the whole plane. On the corrected potential one of them has 2 moves, of 2.9 and 2.9 Å, and advances by (2.5, -4.3) Å."}, "sites_and_saddles_in_RPBE": {"lowest site": {"place": "an hcp hollow (above an atom of the second layer)", "nearest_neighbours_A": "3 Co at 2.44", "height_over_the_clean_slab's_outermost_atom_A": 1.64, "most_displaced_atom_of_the_slab": "Co, by 0.03 Å", "adatom's_Bader_charge_e": -0.01, "adatom's_Hirshfeld_moment_muB_along_the_top_layer's": 0.1, "change_in_the_work_function_eV": -0.36, "atoms_around_the_adatom_A": "Cu 0.00 0.00 0.00; Co 0.00 1.48 -1.94; Co -1.29 -0.74 -1.94; Co 1.29 -0.74 -1.93; Al -2.50 1.44 -1.62; Al 0.00 -2.89 -1.62; Al 2.50 1.44 -1.62; Co 0.00 0.00 -3.92"}, "saddle of the hop": {"energy_over_the_lowest_site_eV": 0.301, "place": "0.4 Å from a bridge", "nearest_neighbours_A": "1 Co at 2.31, 1 Al at 2.46", "height_over_the_clean_slab's_outermost_atom_A": 1.75, "most_displaced_atom_of_the_slab": "Co, by 0.07 Å", "adatom's_Bader_charge_e": -0.19, "adatom's_Hirshfeld_moment_muB_along_the_top_layer's": 0.01, "change_in_the_work_function_eV": -0.38, "adatom's_rough_share_of_the_motion_along_the_path": 0.96, "atoms_around_the_adatom_A": "Cu 0.00 0.00 0.00; Co 0.46 0.77 -2.12; Al -0.84 -1.47 -1.79; Co -2.06 0.74 -2.01; Co 1.68 -1.42 -2.01; Co -0.82 2.93 -2.05; Co 2.96 0.74 -2.05; Al 1.69 2.91 -1.75; Co 0.44 -0.72 -4.04; Co -3.35 -1.44 -2.06; Co 0.44 -3.63 -2.06"}, "other site 1": {"energy_over_the_lowest_site_eV": 0.004, "place": "an fcc hollow (above no atom of the second layer)", "nearest_neighbours_A": "2 Co at 2.44, 1 Co at 2.45", "height_over_the_clean_slab's_outermost_atom_A": 1.64, "most_displaced_atom_of_the_slab": "Al, by 0.04 Å", "adatom's_Bader_charge_e": 0.0, "adatom's_Hirshfeld_moment_muB_along_the_top_layer's": 0.05, "change_in_the_work_function_eV": -0.34, "atoms_around_the_adatom_A": "Cu 0.00 0.00 0.00; Co 0.00 -1.47 -1.95; Co 1.27 0.74 -1.95; Co -1.28 0.74 -1.95; Al 2.50 -1.44 -1.61; Al -2.50 -1.44 -1.61; Al 0.00 2.89 -1.61; Co 1.26 -0.73 -3.93; Co -1.27 -0.73 -3.93; Co 0.00 1.47 -3.93"}}, "clean_surface": {"work_function_eV": {"RPBE": 4.57, "r²SCAN+rVV10": 4.69}, "top_layer's_d_band_centre_from_the_Fermi_level_eV": {"RPBE": {"Co": -1.39}}, "largest_Hirshfeld_moment_of_an_atom_muB": {"RPBE": 1.82, "r²SCAN+rVV10": 1.86}}, "free_atom": {"moment_muB": {"RPBE": 1.0, "r²SCAN+rVV10": 1.0}}, "run_times": ["r²SCAN+rVV10 relaxation of a bulk metal in the DFT code (2 atoms): 14 s on 8 vCPUs (AMD EPYC).", "r²SCAN+rVV10 relaxation of a clean slab (64 atoms): 313 s on 16 vCPUs (AMD EPYC).", "RPBE relaxation of a bulk metal in the DFT code (2 atoms): 13 s on 8 vCPUs (AMD EPYC).", "RPBE relaxation of a clean slab, 2 runs (64 atoms): 34 to 230 s each on 16 vCPUs (AMD EPYC, Intel Xeon).", "search for sites and paths on the learned potential PET-OMat-S v1.0.0 (65 atoms): 205 s on 8 vCPUs (AMD EPYC).", "RPBE single points that steer the search in the DFT code, 4 runs (65 atoms): 173 to 222 s each on 16 vCPUs (Intel Xeon).", "search for sites and paths on the learned potential PET-OMat-S v1.0.0, corrected to the DFT points so far, 2 runs (65 atoms): 159 to 166 s each on 8 vCPUs (AMD EPYC, Intel Xeon).", "RPBE points that settle a minimum, and its search for lower states, in the DFT code, 2 runs (65 atoms): 206 to 255 s each on 16 vCPUs (Intel Xeon).", "RPBE points that settle a saddle, and its search for lower states, in the DFT code (65 atoms): 417 s on 16 vCPUs (Intel Xeon).", "RPBE single point of a clean slab, with the search for lower states, in the DFT code (64 atoms): 155 s on 16 vCPUs (AMD EPYC).", "RPBE states of a free atom in the DFT code (1 atoms): 11 s on 8 vCPUs (AMD EPYC).", "RPBE single points for the adatom's vibrations in the DFT code, 2 runs (65 atoms): 175 to 190 s each on 16 vCPUs (AMD EPYC).", "r²SCAN+rVV10 single point of a clean slab, with the search for lower states, in the DFT code (64 atoms): 683 s on 16 vCPUs (Intel Xeon).", "r²SCAN+rVV10 states of a free atom in the DFT code (1 atoms): 30 s on 8 vCPUs (AMD EPYC).", "r²SCAN+rVV10 points that settle a minimum, and its search for lower states, in the DFT code, 2 runs (65 atoms): 307 to 351 s each on 16 vCPUs (AMD EPYC).", "r²SCAN+rVV10 points that settle a saddle, and its search for lower states, in the DFT code (65 atoms): 447 s on 16 vCPUs (AMD EPYC)."]}